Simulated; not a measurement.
{"formula": "C14H16N6NiO4S2", "space_group": "P-1", "property": "Bader charges", "method": {"name": "r²SCAN+rVV10, with Bader's analysis of the density", "program": "our DFT code", "known_error": "In our tests on over 100 crystals, our DFT code's and VASP's mean charges of an element differed by 0.01 e in the median, and by about 0.3 e at most, in perchlorates, where our DFT code's match a calculation with all the electrons."}, "notes": ["Sites are numbered by element in the order of the structure's list, and are given only where an element's atoms differ by 0.05 e or more.", "A Bader charge is not an oxidation state: in a salt it's usually smaller, and in an alloy it also counts how the atoms share the space.", "Our own script averages the atoms' charges, and gives any maximum of the density on a bond between two like atoms of a non-metal or metalloid to those atoms.", "The remaining notes are on the crystal's structure and ground state.", "Without a U, the gap in r²SCAN+rVV10 of a compound with moments on an open d shell can be several times too narrow.", "r²SCAN+rVV10 can choose the wrong magnetic order, or give one to a crystal that really has none."], "caution": "The crystal's structure or ground state is in some doubt; see the notes after the results.", "structure": {"cell": {"a": 7.439, "b": 7.864, "c": 8.833, "alpha": 73.93, "beta": 70.65, "gamma": 66.05}, "sites": [["Ni", "1a", 0, 0, 0], ["C", "2i", 0.0041, 0.2522, 0.3757], ["C", "2i", 0.0454, 0.1784, 0.2369], ["C", "2i", 0.1533, 0.3156, 0.4021], ["C", "2i", 0.1753, 0.7444, 0.5059], ["C", "2i", 0.2552, 0.8785, 0.676], ["C", "2i", 0.3084, 0.8082, 0.5332], ["C", "2i", 0.4268, 0.7692, 0.0693], ["O", "2i", 0.044, 0.2477, 0.8635], ["O", "2i", 0.168, 0.3039, 0.5406], ["N", "2i", 0.0803, 0.8873, 0.7882], ["N", "2i", 0.274, 0.3795, 0.269], ["N", "2i", 0.2907, 0.8838, 0.0185], ["H", "2i", 0.0678, 0.2599, 0.7453], ["H", "2i", 0.187, 0.165, 0.1444], ["H", "2i", 0.1616, 0.2655, 0.874], ["H", "2i", 0.2092, 0.6918, 0.3948], ["H", "2i", 0.248, 0.4123, 0.157], ["H", "2i", 0.354, 0.9299, 0.7033], ["H", "2i", 0.3804, 0.4219, 0.2796], ["H", "2i", 0.4526, 0.8019, 0.4463], ["S", "2i", 0.3854, 0.3941, 0.8605]], "relaxed_in": "r²SCAN+rVV10", "starting_structure": "a measured one from the Crystallography Open Database"}, "values": {"mean_charges_e": {"Ni": 1.34, "C": 0.45, "O": -1.24, "N": -1.34, "H": 0.32, "S": 0.12}, "charges_of_unlike_sites_e": {"C1": -0.01, "C2": 0.55, "C3": 1.57, "C4": -0.01, "C5": 0.54, "C6": -0.01, "C7": 0.54, "N1": -1.32, "N2": -1.3, "N3": -1.41, "H1": 0.64, "H2": 0.1, "H3": 0.59, "H4": 0.09, "H5": 0.47, "H6": 0.1, "H7": 0.46, "H8": 0.11}, "mean_basin_volumes_Å3": {"Ni": 8.7, "C": 9.7, "O": 17.0, "N": 15.4, "H": 4.3, "S": 30.3}}, "ground_state": {"method": "r²SCAN+rVV10", "program": "our DFT code", "energy_above_hull_meV_per_atom": 182, "magnetic_order": "ferromagnetic", "kind_of_order_is_decided_in_this_method": false}, "notes_on_the_results": {"notes": ["The remaining notes are on the crystal's structure and ground state.", "Its volume ends 8% smaller than in the measured structure from which it began. The calculation leaves out thermal and zero-point expansion.", "The magnetic order is undecided, since the lowest states are too close to rank with confidence. The spins lie 7.4 Å or more apart and hardly couple, so they would be paramagnetic at all but the lowest temperatures."]}, "run_times": {"this_property": ["Our DFT code, r²SCAN+rVV10 single point with Bader charges (43 atoms, 100 k-points, spin-polarised): 72 s on 16 vCPUs (AMD EPYC)."]}}